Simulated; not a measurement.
{"formula": "YGe2NbO8", "space_group": "I-4m2", "property": "spin–orbit splittings at the band edges", "method": {"name": "r²SCAN with spin–orbit coupling", "program": "dft", "known_error": "In our tests on 11 semiconductors with no atom heavier than tellurium, r²SCAN's split-off energies were typically 5% under the measured ones (in Carrier and Wei, arXiv:cond-mat/0403409), while its gaps are usually too narrow, and its spin splittings have had only one test against measurement (Sakano et al., arXiv:1205.3005)."}, "notes": ["The bands, and so the gap, were made self-consistent with spin–orbit coupling, with no atom moved.", "Coordinates of k are in the reciprocal axes of the conventional cell.", "The remaining notes are on the crystal's structure and ground state.", "In a wide-gap oxide of Ti, V, Nb, Ta, Mo or W, the gap in r²SCAN is typically 0 to 15% below the measured edge of absorption, by our tests."], "structure": {"cell": {"a": 6.78, "c": 6.218}, "sites": [["Y", "2a", 0, 0, 0], ["Ge", "2b", 0, 0, 0.5], ["Ge", "2c", 0, 0.5, 0.25], ["Nb", "2d", 0, 0.5, 0.75], ["O", "8i", 0.1988, 0, 0.3193], ["O", "8i", 0.3242, 0, 0.9543]], "relaxed_in": "r²SCAN", "starting_structure": "a calculated one from the Alexandria database"}, "values": {"r²SCAN_gap_without_the_coupling_eV": 3.37, "r²SCAN_gap_with_the_coupling_eV": 3.37, "valence_top_at": "near k = (0, 0, 0.25)", "conduction_bottom_at": "zone-boundary point k = (0.5, 0.5, 0)", "valence_spin_splitting_meV": 0, "conduction_spin_splitting_meV": 0, "conduction_spin_splitting_coefficient_α_eV_Å": 0.06}, "ground_state": {"method": "r²SCAN", "program": "dft", "energy_above_hull_meV_per_atom": 117, "magnetic_order": "none"}, "notes_on_the_results": {"notes": ["Without the coupling, neither edge is a threefold level that lies clear of the other bands, so no split-off energy is given.", "Spins at the valence edge: the band's two branches lie within 1 meV of each other. The edge is a valley away from the k-points at which time reversal makes them meet, so it has no linear coefficient.", "Spins at the conduction edge: the band's two branches lie within 1 meV of each other. Near the zone-boundary point k = (0.5, 0.5, 0) they part by 2αk, with a linear coefficient α of 0.06 eV Å along [1 −1 0], under 0.05 along [1 1 0], and next to nothing at right angles to both. The spins point towards the point or away from it, in a radial pattern. Their component along any one axis makes up at most 64% of their squared length, with each direction of k weighted by its splitting squared. The points that are equivalent to it, or nearly, have other axes, and over them all the share is 48%. Rashba's pattern makes up 0% of the spins' squared length, with the same weights."]}, "run_times": {"this_property": ["r²SCAN+SOC single point with band energies (12 atoms, 4×4×4 k-mesh, with a search for the band edges over many further k-points): 16 s on 16 vCPUs (AMD EPYC)."]}}